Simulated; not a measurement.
{"material": "amorphous SiO₂/largely crystalline HfO₂ with an oxide layer of Ce", "family": "dipole layers between amorphous silica and largely crystalline hafnia", "design": {"dopant": "Ce", "codopant": null, "share": 50}, "added_cations_1e14_per_cm2": {"Ce": 7.26}, "method": "Learned potentials made this structure. NEP89 quenched the two films, and PET-MAD relaxed them, and then, with every mass set to 25 u, melted the middle of the stack at 5000 K, held it at 3200 K for 4.5 ps, cooled it to 1400 K in 9 ps and then to 100 K, and relaxed it. r²SCAN at 500 eV (PAW, Γ point, dipole correction) then relaxed it for up to 12 steps, towards 0.12 eV/Å. Atoms tagged 0 stayed where the potentials put them, and those tagged 2 moved as one body. The undoped stacks' and crystalline oxides' values were calculated beforehand in the DFT code, with the same PAW files. A threshold shift is the vacuum step of a blank, which is the same stack with a layer of HfO₂, less this stack's.", "check_against_measurements": "This method missed its check: for six elements, differences between mean shifts were 0.32 V off, where 0.25 was allowed and predicting no change gives 0.44. That supports a large change's direction, and not its size. The other quantities are unchecked. No measured shift was compared for Ce.", "limits": "There is no silicon channel, gate metal or fixed charge, and the layer was put at the interface by hand. The potentials have no explicit long-range electrostatics. PET-MAD's energies favour large dipoles more than r²SCAN's do, so it probably exaggerates differences between layers. The slab's free faces can set its gap. The melt's height is fixed by an assumed volume for each oxide, which the added thickness mostly repeats.", "note": "This is one small glass. Its step scatters from glass to glass by 0.6 to 1.2 V, depending on the layer, so only the mean of many is a prediction. A state's shares are as the DFT code divides it among the atoms, and another division would give other shares.", "zero_of_the_shifts": "The blank only adds HfO₂ to HfO₂, which should shift nothing, yet its vacuum step lies 0.26 ± 0.05 V from that of the stack with no layer, for an unknown cause. So the zero of these shifts is unsure by about that much, and those from the blank were mostly more negative than the measured ones.", "threshold_shift_of_all_cells_V": {"mean": -0.481, "standard_error": 0.057, "cells": 124, "mean_from_the_stack_with_no_layer": -0.22}, "r2SCAN": {"vacuum_step_hafnia_less_silica_eV": -1.268, "slab_gap_eV": 1.125, "highest_filled_state_shares": {"O": 0.89, "Si": 0.01, "Hf": 0.0, "Ce": 0.1}, "lowest_empty_state_shares": {"O": 0.03, "Si": 0.0, "Hf": 0.0, "Ce": 0.96}, "threshold_shift_V": -0.083, "largest_force_left_eV_per_angstrom": 0.424, "dopants": {"Ce": {"effective_coordination_number": 5.3, "oxygen_bond_angstrom": 2.234, "share_of_its_oxygens_on_Si": 0.51, "share_of_its_oxygens_on_Hf": 0.54}}, "Si_O_Si_bridges": 38, "oxygens_on_one_Si": 20, "O_O_bonds": 0}, "structure_from_the_learned_potentials": {"cell_angstrom": [10.5, 10.5, 29.0], "elements": "O O O O Si O O Si O Si O Si O O O O O Si Si O O Si Si Si O Si O O O Si O O O Si Si O O O Si O Si O O Si O Si O O Si O O O O O Si O O O O O O Si O Si Si O O O Si O O Si O O Hf O O O O O Hf O Hf Hf O O O Hf Hf O Hf Hf O O Hf Hf O O O O O O O O O Hf O O Hf Hf O O O O O O O Hf O O O Hf Hf Hf O Hf Hf O O O Hf O O O Hf O O O Hf O Hf O Hf O O O Ce O O Ce Ce O O O O O O Ce O Ce O Ce O O Ce O Ce O", "tags": "111010101100111010101010011111110101000001110000000000011001110011110001112212122212112122222111111122121221212212112121112111222212211221112122111111111111111111111111", "positions_angstrom": [[10.012, 6.681, 14.073], [9.962, 6.857, 11.353], [0.701, 2.008, 13.469], [5.884, 2.443, 5.313], [1.511, 2.111, 14.852], [0.564, 1.267, 5.228], [3.94, 7.888, 16.243], [8.22, 1.629, 8.113], [8.006, 5.599, 12.657], [4.186, 5.08, 10.117], [4.979, 0.571, 7.079], [3.121, 4.092, 7.496], [4.562, 1.854, 11.892], [0.354, 9.068, 9.622], [7.569, 5.836, 16.235], [8.508, 2.124, 5.074], [9.319, 8.611, 18.303], [9.2, 8.319, 5.69], [1.382, 8.08, 8.839], [8.0, 7.351, 5.084], [5.493, 1.083, 9.518], [5.835, 0.018, 8.332], [3.668, 7.768, 14.634], [1.862, 1.843, 8.59], [3.276, 1.653, 5.444], [4.35, 7.77, 8.896], [8.273, 2.1, 9.642], [3.198, 4.939, 8.85], [2.106, 7.325, 14.32], [9.071, 6.82, 12.753], [9.632, 1.165, 11.615], [8.921, 5.972, 9.056], [7.012, 6.582, 7.361], [0.782, 6.873, 15.104], [3.934, 6.487, 5.983], [2.908, 8.322, 9.394], [9.583, 1.3, 7.31], [5.411, 6.386, 5.289], [4.66, 1.943, 6.263], [0.157, 7.94, 5.041], [6.974, 6.236, 5.76], [2.558, 3.376, 14.522], [3.062, 2.049, 9.708], [8.153, 1.708, 11.219], [1.915, 0.639, 7.499], [9.534, 1.0, 5.707], [1.792, 3.168, 7.628], [2.84, 7.321, 5.124], [8.152, 7.243, 8.322], [7.395, 0.229, 7.925], [2.162, 9.77, 5.238], [4.149, 7.168, 7.425], [7.429, 4.682, 5.442], [3.195, 5.057, 6.208], [1.643, 8.293, 5.621], [4.509, 6.661, 13.771], [4.876, 6.564, 9.892], [9.048, 9.944, 5.439], [7.467, 2.858, 7.355], [8.439, 8.302, 12.639], [7.852, 8.284, 9.513], [4.609, 2.178, 10.325], [4.41, 3.12, 7.352], [1.981, 0.748, 5.853], [7.727, 4.108, 13.277], [0.622, 1.697, 9.575], [5.378, 9.034, 8.774], [6.327, 4.183, 14.144], [7.337, 3.072, 5.747], [9.196, 7.953, 7.293], [1.437, 8.235, 7.218], [10.223, 5.874, 10.035], [5.648, 3.529, 18.297], [0.975, 5.321, 15.655], [2.26, 0.533, 23.531], [0.507, 6.931, 23.955], [4.02, 0.624, 20.169], [2.263, 9.78, 21.947], [5.615, 5.999, 17.968], [5.76, 9.787, 21.943], [9.259, 0.534, 23.529], [5.76, 7.26, 22.144], [9.264, 9.956, 19.824], [5.76, 0.537, 23.528], [5.525, 0.816, 18.125], [0.523, 0.635, 20.127], [5.76, 2.01, 22.137], [3.982, 2.111, 18.732], [7.511, 8.374, 22.427], [7.51, 4.491, 23.9], [5.76, 5.786, 23.532], [0.511, 3.119, 22.429], [4.011, 4.49, 23.904], [0.479, 3.357, 20.303], [0.548, 7.426, 18.401], [0.552, 2.012, 18.651], [4.186, 4.981, 15.773], [7.494, 8.63, 20.252], [4.024, 3.447, 20.316], [7.506, 3.148, 16.477], [0.51, 4.489, 23.9], [9.26, 7.255, 22.134], [6.618, 9.827, 14.488], [7.513, 6.934, 23.954], [5.702, 8.624, 18.221], [7.511, 3.123, 22.426], [2.26, 7.252, 22.141], [2.363, 5.961, 17.964], [4.009, 8.372, 22.431], [9.331, 4.778, 19.817], [7.51, 9.741, 23.902], [0.508, 9.739, 23.898], [7.472, 0.589, 19.969], [2.26, 2.002, 22.139], [9.484, 3.438, 18.271], [2.192, 3.462, 18.455], [4.008, 6.932, 23.959], [5.759, 4.849, 19.845], [9.261, 2.005, 22.139], [9.399, 0.847, 18.222], [4.027, 5.987, 19.942], [2.294, 4.897, 19.878], [4.009, 3.123, 22.429], [6.05, 4.569, 16.422], [4.029, 8.599, 20.218], [2.279, 9.976, 19.859], [2.26, 5.783, 23.532], [5.759, 4.538, 21.945], [4.009, 1.682, 23.955], [4.011, 9.74, 23.904], [5.722, 9.927, 19.806], [7.509, 1.684, 23.952], [9.258, 9.783, 21.944], [3.754, 2.482, 16.747], [3.976, 7.41, 18.304], [9.261, 4.532, 21.943], [0.51, 1.68, 23.958], [9.49, 5.982, 18.058], [2.512, 4.18, 16.525], [0.502, 8.62, 20.243], [9.26, 5.785, 23.526], [2.275, 8.597, 18.355], [0.511, 8.368, 22.426], [2.262, 4.531, 21.948], [0.051, 4.416, 10.64], [3.379, 4.96, 11.519], [9.378, 4.45, 16.167], [0.954, 6.551, 9.225], [8.994, 3.774, 14.21], [4.048, 0.238, 15.974], [7.522, 2.035, 18.378], [5.137, 3.736, 10.095], [2.13, 0.69, 15.251], [7.538, 3.425, 20.247], [0.799, 2.725, 16.25], [2.292, 0.888, 18.318], [7.621, 2.969, 12.098], [9.138, 9.304, 10.885], [0.425, 7.729, 16.388], [7.549, 7.334, 18.112], [7.535, 5.892, 19.81], [0.832, 2.6, 11.464], [7.33, 0.32, 11.388], [0.577, 5.955, 19.973], [5.672, 10.477, 13.052], [3.937, 9.278, 14.081], [4.2, 4.584, 13.488], [4.891, 1.343, 14.612]]}, "structure_after_r2SCAN": {"cell_angstrom": [10.5, 10.5, 29.0], "elements": "O O O O Si O O Si O Si O Si O O O O O Si Si O O Si Si Si O Si O O O Si O O O Si Si O O O Si O Si O O Si O Si O O Si O O O O O Si O O O O O O Si O Si Si O O O Si O O Si O O Hf O O O O O Hf O Hf Hf O O O Hf Hf O Hf Hf O O Hf Hf O O O O O O O O O Hf O O Hf Hf O O O O O O O Hf O O O Hf Hf Hf O Hf Hf O O O Hf O O O Hf O O O Hf O Hf O Hf O O O Ce O O Ce Ce O O O O O O Ce O Ce O Ce O O Ce O Ce O", "tags": "111010101100111010101010011111110101000001110000000000011001110011110001112212122212112122222111111122121221212212112121112111222212211221112122111111111111111111111111", "positions_angstrom": [[10.327, 6.533, 13.953], [10.009, 6.891, 11.297], [1.072, 1.516, 13.364], [5.884, 2.443, 5.313], [1.895, 1.695, 14.743], [0.564, 1.267, 5.228], [4.35, 7.568, 15.981], [8.22, 1.629, 8.113], [8.169, 5.592, 12.69], [4.198, 5.091, 10.081], [4.979, 0.571, 7.079], [3.121, 4.092, 7.496], [4.67, 2.09, 11.773], [0.361, 9.062, 9.607], [7.995, 5.487, 16.078], [8.508, 2.124, 5.074], [9.75, 8.268, 18.138], [9.2, 8.319, 5.69], [1.39, 8.072, 8.824], [8.0, 7.351, 5.084], [5.561, 1.085, 9.535], [5.835, 0.018, 8.332], [4.043, 7.403, 14.374], [1.862, 1.843, 8.59], [3.276, 1.653, 5.444], [4.338, 7.776, 8.891], [8.359, 2.064, 9.63], [3.18, 4.96, 8.839], [2.456, 7.02, 14.11], [9.258, 6.79, 12.769], [9.677, 1.208, 11.685], [8.92, 5.967, 9.049], [7.012, 6.582, 7.361], [1.151, 6.596, 14.934], [3.934, 6.487, 5.983], [2.902, 8.332, 9.398], [9.583, 1.3, 7.31], [5.411, 6.386, 5.289], [4.66, 1.943, 6.263], [0.157, 7.94, 5.041], [6.974, 6.236, 5.76], [2.787, 3.067, 14.347], [3.147, 2.049, 9.611], [8.226, 1.706, 11.192], [1.915, 0.639, 7.499], [9.534, 1.0, 5.707], [1.792, 3.168, 7.628], [2.84, 7.321, 5.124], [8.152, 7.243, 8.322], [7.395, 0.229, 7.925], [2.162, 9.77, 5.238], [4.149, 7.168, 7.425], [7.429, 4.682, 5.442], [3.195, 5.057, 6.208], [1.643, 8.293, 5.621], [4.834, 6.207, 13.581], [4.857, 6.59, 9.904], [9.048, 9.944, 5.439], [7.467, 2.858, 7.355], [8.637, 8.287, 12.759], [7.874, 8.272, 9.54], [4.673, 2.278, 10.179], [4.41, 3.12, 7.352], [1.981, 0.748, 5.853], [8.024, 4.039, 13.181], [0.702, 1.722, 9.675], [5.371, 9.04, 8.783], [6.686, 3.934, 14.118], [7.337, 3.072, 5.747], [9.196, 7.953, 7.293], [1.437, 8.235, 7.218], [10.234, 5.87, 10.001], [6.085, 3.196, 18.113], [1.316, 5.023, 15.447], [2.705, 0.181, 23.334], [0.952, 6.58, 23.758], [4.467, 0.298, 19.993], [2.708, 9.428, 21.75], [6.032, 5.678, 17.77], [6.206, 9.435, 21.746], [9.704, 0.182, 23.332], [6.205, 6.908, 21.947], [9.705, 9.623, 19.637], [6.205, 0.185, 23.331], [5.95, 0.488, 17.947], [0.957, 0.294, 19.949], [6.205, 1.658, 21.941], [4.405, 1.781, 18.557], [7.956, 8.022, 22.23], [7.956, 4.14, 23.703], [6.205, 5.434, 23.335], [0.956, 2.768, 22.232], [4.456, 4.139, 23.707], [0.918, 3.018, 20.102], [0.988, 7.098, 18.222], [0.984, 1.666, 18.466], [4.543, 4.604, 15.593], [7.92, 8.272, 20.041], [4.464, 3.118, 20.123], [7.937, 2.849, 16.282], [0.955, 4.138, 23.703], [9.706, 6.903, 21.937], [6.396, 10.096, 14.734], [7.958, 6.582, 23.757], [6.123, 8.297, 18.008], [7.956, 2.772, 22.229], [2.705, 6.9, 21.944], [2.777, 5.624, 17.747], [4.454, 8.02, 22.234], [9.77, 4.431, 19.627], [7.955, 9.39, 23.705], [0.954, 9.387, 23.701], [7.906, 0.235, 19.766], [2.705, 1.651, 21.942], [9.904, 3.1, 18.07], [2.632, 3.13, 18.265], [4.453, 6.58, 23.762], [6.183, 4.511, 19.661], [9.706, 1.654, 21.942], [9.835, 0.506, 18.045], [4.453, 5.658, 19.729], [2.729, 4.563, 19.695], [4.454, 2.771, 22.232], [6.423, 4.249, 16.258], [4.473, 8.262, 20.017], [2.722, 9.636, 19.672], [2.705, 5.431, 23.336], [6.204, 4.186, 21.748], [4.454, 1.331, 23.758], [4.456, 9.389, 23.707], [6.152, 9.583, 19.614], [7.954, 1.332, 23.756], [9.703, 9.431, 21.747], [4.212, 2.158, 16.552], [4.41, 7.084, 18.074], [9.706, 4.18, 21.746], [0.955, 1.329, 23.761], [9.935, 5.641, 17.86], [2.872, 3.878, 16.352], [0.955, 8.281, 20.049], [9.705, 5.434, 23.329], [2.723, 8.262, 18.166], [0.956, 8.017, 22.229], [2.707, 4.18, 21.751], [0.046, 4.428, 10.654], [3.456, 4.8, 11.49], [9.767, 4.115, 16.005], [0.96, 6.541, 9.186], [9.414, 3.608, 13.865], [4.578, -0.056, 15.83], [7.951, 1.694, 18.183], [5.225, 3.812, 9.915], [2.541, 0.311, 15.2], [7.981, 3.069, 20.042], [1.171, 2.368, 16.113], [2.733, 0.566, 18.162], [7.687, 3.031, 11.938], [9.188, 9.269, 10.91], [0.874, 7.446, 16.237], [7.984, 6.994, 17.94], [7.967, 5.542, 19.603], [0.851, 2.635, 11.592], [7.407, 0.32, 11.404], [1.015, 5.613, 19.788], [5.624, 10.502, 12.868], [4.312, 8.868, 13.702], [4.52, 4.083, 13.289], [4.72, 1.267, 14.119]]}, "run_times": ["melt and quench of 2 cells with the learned potential PET-MAD, 64 runs (168 atoms): 2,114 to 5,692 s each on 4 vCPUs (AMD EPYC, Intel Xeon).", "r²SCAN relaxation, 128 runs (168 atoms): 595 to 18,327 s each on 16 vCPUs (AMD EPYC, Intel Xeon).", "HSE06 single point, 4 runs (168 atoms): 548 to 1,435 s each on 16 vCPUs (AMD EPYC, Intel Xeon)."]}